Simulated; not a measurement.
{"formula": "Ta3MoSeS7", "space_group": "R3m", "property": "relaxed structure and formation energy", "method": {"name": "r²SCAN+rVV10", "program": "dft", "known_error": "On layered crystals in our tests, it missed measured formation enthalpies by 0.08 eV per atom and volumes by 1.9% on average. Its competing phases and elements may have used one too. Put on one zero, their energies agreed within 0.13 meV per atom in nine of ten, but about one magnetic run in fifty ended in another state."}, "notes": ["The values with spin–orbit coupling rest on a further run, with no atom moved and the spins started along c. All the others leave it out.", "The hull is built from a list of measured and predicted phases of these elements, in the same method. Most of those were relaxed by a learned potential and then loosely by DFT, which in a few left the potential's cell as it was.", "In our tests the cohesive energies of 22 transition metals missed by 0.4 eV per atom on average, and a compound carries its elements' errors in proportion.", "The states at the Fermi level are averaged over about 0.1 eV.", "A label such as Ta1 counts that element's sites, in the structure's order.", "The formation energy is relative to bcc Ta, bcc Mo, trigonal Se and orthorhombic S₈.", "Our list of phases has no other structure of this formula, so none was compared."], "caution": "Some of these results are doubtful; see the notes after them.", "structure": {"cell": {"a": 3.307, "c": 74.14}, "sites": [["Ta", "3a", 0, 0, 0], ["Ta", "3a", 0, 0, 0.2502], ["Ta", "3a", 0, 0, 0.5005], ["Mo", "3a", 0, 0, 0.7482], ["Se", "3a", 0, 0, 0.4373], ["S", "3a", 0, 0, 0.146], ["S", "3a", 0, 0, 0.1881], ["S", "3a", 0, 0, 0.3947], ["S", "3a", 0, 0, 0.6456], ["S", "3a", 0, 0, 0.6877], ["S", "3a", 0, 0, 0.8958], ["S", "3a", 0, 0, 0.9379]], "relaxed_in": "r²SCAN+rVV10", "before_relaxation": {"source": "a calculated one, made by putting other elements into a structure from the Materials Project or the Crystallography Open Database and relaxing it with the learned potential PET-OMat", "space_group": "R3m", "cell": {"a": 3.319, "c": 82.397}, "sites": [["Ta", "3a", 0, 0, 0], ["Ta", "3a", 0, 0, 0.2515], ["Ta", "3a", 0, 0, 0.5039], ["Mo", "3a", 0, 0, 0.7506], ["Se", "3a", 0, 0, 0.4377], ["S", "3a", 0, 0, 0.1514], ["S", "3a", 0, 0, 0.1895], ["S", "3a", 0, 0, 0.399], ["S", "3a", 0, 0, 0.6476], ["S", "3a", 0, 0, 0.6857], ["S", "3a", 0, 0, 0.8991], ["S", "3a", 0, 0, 0.9372]]}}, "values": {"formation_energy_eV_per_atom": -1.12, "energy_above_hull_meV_per_atom": 6, "cohesive_energy_eV_per_atom": 5.72, "band_gap_eV": 0.0, "states_at_fermi_level_per_eV_per_atom": 0.47, "unenhanced_sommerfeld_coefficient_mJ_per_K2_per_mol_of_atoms": 1.11, "density_g_per_cm3": 6.69, "volume_Å3_per_atom": 19.5, "magnetic_order": "ferromagnetic", "kind_of_order_is_decided_in_this_method": false, "net_moment_μB_per_formula_unit": 1.95, "formation_energy_with_spin_orbit_eV_per_atom": -1.116, "band_gap_with_spin_orbit_eV": 0.0, "states_at_fermi_level_with_spin_orbit_per_eV_per_atom": 0.49, "dimensions_of_bonding": 2, "is_polar": true, "nearest_neighbours_Å": {"Mo–S": 2.42, "Ta–S": 2.46, "Mo–Se": 2.54}, "neighbours": {"Ta1, Ta2 and Ta3": "6 S at 2.46 to 2.47 Å and 6 Ta at 3.31 Å [TaS₆ trigonal prism]", "Mo": "3 S at 2.42 Å, 3 Se at 2.54 Å and 6 Mo at 3.31 Å [MoS₃Se₃ trigonal prism]", "Se": "3 Mo at 2.54 Å", "S1, S2, S4, S5, S6 and S7": "3 Ta at 2.46 to 2.47 Å", "S3": "3 Mo at 2.42 Å"}, "lowest_mixture_of_other_formulas": [{"formula": "Ta4MoS10", "space_group": "Cm", "share_of_atoms": 0.648, "formation_energy_eV_per_atom": -1.167, "structure_is_from": "the Materials Project"}, {"formula": "Ta27S50", "space_group": "P1", "share_of_atoms": 0.192, "formation_energy_eV_per_atom": -1.245, "structure_is_from": "the Materials Project"}, {"formula": "Mo3Se4S2", "space_group": "Cmcm", "share_of_atoms": 0.12, "formation_energy_eV_per_atom": -0.834, "structure_is_from": "our own calculations"}, {"formula": "TaSe3", "space_group": "P2_1/m", "share_of_atoms": 0.04, "formation_energy_eV_per_atom": -0.762, "structure_is_from": "the Materials Project"}], "energy_above_that_mixture_meV_per_atom": 6}, "notes_on_the_results": {"notes": ["DFT reaches this structure both by itself and after a learned potential has taken the relaxation's first steps. No distortion of lower symmetry was looked for, except any that an order of spins or orbitals brings, so the crystal may be unstable against one.", "The crystal's relaxation moved far from the starting structure.", "Through its 6 S, each Ta shares edges with 6 Ta. Through its 3 Se and 3 S, Mo shares edges with 6 Mo.", "The strongest bonds, judged by their lengths, form layers, and the shortest contact between those is S–S at 3.55 Å.", "The magnetic order is undecided, since the lowest states are too close to rank with confidence. DFT often gives a metal weak moments that the real one lacks, so this one's may not be real."]}, "run_times": {"relaxation_and_ground_state": ["The learned potential PET-MAD, first guess at the structure, which DFT may not use (12 atoms): 17 s on 4 vCPUs (Intel Xeon).", "r²SCAN+rVV10 single point, 3 runs (12 atoms): from 7 s (256 k-points, light settings) to 11 s (49 k-points, spin-polarised) on 4 vCPUs (AMD EPYC), summing to 29 s.", "r²SCAN+rVV10 single point, 24 runs (spin-polarised, light settings): from 7 s (12 atoms, 256 k-points) to 85 s (24 atoms, 196 k-points) on 16 vCPUs (AMD EPYC), summing to 16 min.", "r²SCAN+rVV10 relaxation, 7 runs (spin-polarised): from 13 s (12 atoms, 64 k-points, 2 steps) to 61 s (12 atoms, 512 k-points, 4 steps) on 16 vCPUs (AMD EPYC), summing to 4.5 min.", "r²SCAN+rVV10 single point with band energies (12 atoms, 512 k-points, bands at 114 k-points, spin-polarised): 32 s on 16 vCPUs (AMD EPYC).", "r²SCAN+rVV10 single point with density of states (12 atoms, 100 k-points, 800-point k-mesh for the density of states, spin-polarised): 20 s on 16 vCPUs (AMD EPYC).", "r²SCAN+rVV10+SOC single point with density of states, 2 runs (12 atoms, 100 k-points, 800-point k-mesh for the density of states): 5.3 to 6.5 min each on 16 vCPUs (AMD EPYC).", "Together these used 8.9 vCPU-hours."]}}